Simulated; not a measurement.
{"formula": "SrMnO3", "space_group": "P6_3/mmc", "property": "magnetic ground state among collinear orders", "method": {"name": "r²SCAN+U (U = 1.7 eV on Mn)", "program": "dft", "known_error": "On oxides and halides with a U in our tests, it told rightly whether a magnet has a net moment or is an antiferromagnet in 158 of 184, missed measured ordered moments by 0.3 μB on average, and gave an order to 10 of 11 that really have none. Its competing phases and elements may have used one too. Put on one zero, their energies agreed within 0.13 meV per atom in nine of ten, but about one magnetic run in fifty ended in another state."}, "notes": ["The moments are spins alone, and a site's is that within a sphere whose radius is about 0.4 of its atom's shortest bond.", "A label such as Mn1 counts that element's sites, in the structure's order.", "In our tests on oxides, the gap in r²SCAN with a U missed measured ones by 0.5 eV on average, and was about as often too wide as too narrow."], "caution": "Some of these results are doubtful; see the notes after them.", "values": {"magnetic_order": "antiferromagnetic", "kind_of_order_is_decided_in_this_method": true, "net_moment_μB_per_formula_unit": 0.0, "site_moments_μB": {"Mn1": [2.5, -2.5], "Mn2": [2.51, -2.51]}, "list_of_orders": [{"order": "the ground state's order (spins opposed in all of the Mn2–Mn2 pairs at 2.52 Å, all of the Mn1–Mn2 pairs at 3.78 Å and none at 5.58 Å)", "energy_meV_per_magnetic_atom": -64}, {"order": "spins opposed in none of the Mn2–Mn2 pairs at 2.52 Å, all of the Mn1–Mn2 pairs at 3.78 Å and all at 5.58 Å", "energy_meV_per_magnetic_atom": -61}, {"order": "spins opposed in all of the Mn2–Mn2 pairs at 2.52 Å, 2/3 of the Mn1–Mn2 pairs at 3.78 Å and 1/3 at 5.58 Å", "energy_meV_per_magnetic_atom": -52}, {"order": "parallel spins", "energy_meV_per_magnetic_atom": 0}]}, "structure": {"cell": {"a": 5.427, "c": 13.398}, "sites": [["Sr", "2b", 0, 0, 0.25], ["Sr", "4f", "1/3", "2/3", 0.0886], ["Mn", "2a", 0, 0, 0], ["Mn", "4f", "1/3", "2/3", 0.6565], ["O", "6h", 0.5145, 0.029, 0.25], ["O", "12k", 0.1647, 0.3294, 0.5811]], "relaxed_in": "r²SCAN+U (U = 1.7 eV on Mn)", "starting_structure": "a calculated one from the Materials Project"}, "measured": ["The measured magnetic order is antiferromagnetic (quoted by Dung et al., Scientific Reports, 2019).", "A real order can be non-collinear, or repeat over a longer distance than any of the few arrangements that are calculated."], "ground_state": {"method": "r²SCAN+U", "program": "dft", "energy_above_hull_meV_per_atom": 7}, "notes_on_the_results": {"notes": ["By their coarse meshes of k-points, the list's energies can be several meV off.", "The crystal lies 7 meV per atom above another structure of this formula, one from the Materials Project in space group C222_1.", "Spins are opposed in all of the Mn2–Mn2 pairs at 2.51 Å. The spins form alternating (001) layers, 2.1 to 2.5 Å apart. The pairs that O bridges at over 140° are Mn–O–Mn at 3.77 Å (177°), all opposed.", "This is the lowest state found from 19 collinear starts. The list's distances and energies, per Mn, are from rougher runs with fewer k-points, on the structure relaxed from parallel spins. With the two compared states relaxed and with the full k-points, this state lies 66 meV per Mn below parallel spins. The list leaves out further states, from −51 up."]}}